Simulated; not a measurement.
{"formula": "LaPd3", "space_group": "Pm-3m", "property": "electric field gradients and quadrupole couplings", "method": {"name": "r²SCAN", "program": "dft", "known_error": "In our tests on 74 crystals, 83 quadrupole couplings of various elements lay typically 10% from the measured ones, and within 25% four times in five, though small ones can be far off."}, "notes": ["The gradients are for atoms at rest. Vzz is the tensor's principal value of largest size."], "caution": "The crystal's structure or ground state is in some doubt; see the notes after the results.", "structure": {"cell": {"a": 4.201}, "sites": [["La", "1a", 0, 0, 0], ["Pd", "3c", 0, 0.5, 0.5]], "relaxed_in": "r²SCAN", "starting_structure": "a measured one from the Crystallography Open Database"}, "values": {"sites": {"La": {"Vzz_1e21_V_per_m2": 0.0}, "Pd": {"Vzz_1e21_V_per_m2": null}}}, "ground_state": {"method": "r²SCAN", "program": "dft", "energy_above_hull_meV_per_atom": 0, "magnetic_order": "none"}, "notes_on_the_results": {"notes": ["In 10²¹ V/m², Vzz comes out as −12.7 (asymmetry 0.00) at Pd. That isn't given as a value, since it's what is left of large parts that cancel, on which our codes have disagreed.", "The remaining notes are on the crystal's structure and ground state.", "Learned potentials relaxed some other structures of this formula and put them higher, and DFT didn't calculate them, so one may still be lower."]}, "run_times": {"this_property": ["r²SCAN single point with electric field gradients, 2 runs (4 atoms): 9 s (5,324 k-points) and 15 s (13,718 k-points) on 4 vCPUs."]}}